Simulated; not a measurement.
{"material": "amorphous SiO₂/largely crystalline HfO₂ with an oxide layer of 75% Sr and 25% Nb", "family": "dipole layers between amorphous silica and largely crystalline hafnia", "design": {"dopant": "Nb", "codopant": "Sr", "share": 75}, "added_cations_1e14_per_cm2": {"Nb": 1.81, "Sr": 5.44}, "method": "Learned potentials made this structure. NEP89 quenched the two films, and PET-MAD relaxed them, and then, with every mass set to 25 u, melted the middle of the stack at 5000 K, held it at 3200 K for 4.5 ps, cooled it to 1400 K in 9 ps and then to 100 K, and relaxed it. r²SCAN at 500 eV (PAW, Γ point, dipole correction) then relaxed it for up to 12 steps, towards 0.12 eV/Å. Atoms tagged 0 stayed where the potentials put them, and those tagged 2 moved as one body. The undoped stacks' and crystalline oxides' values were calculated beforehand in the DFT code, with the same PAW files. A threshold shift is the vacuum step of a blank, which is the same stack with a layer of HfO₂, less this stack's.", "check_against_measurements": "This method missed its check: for six elements, differences between mean shifts were 0.32 V off, where 0.25 was allowed and predicting no change gives 0.44. That supports a large change's direction, and not its size. The other quantities are unchecked. No measured shift was compared for Nb. Measured with Sr alone, in other stacks: the most negative of five caps of unknown dose (Kirsch et al., Applied Physics Letters, 2008), whose shifts were 0.25 to 0.6 V in size (Sivasubramani et al., VLSI Symposium 2007).", "limits": "There is no silicon channel, gate metal or fixed charge, and the layer was put at the interface by hand. The potentials have no explicit long-range electrostatics. PET-MAD's energies favour large dipoles more than r²SCAN's do, so it probably exaggerates differences between layers. The slab's free faces can set its gap. The melt's height is fixed by an assumed volume for each oxide, which the added thickness mostly repeats.", "note": "This is one small glass. Its step scatters from glass to glass by 0.6 to 1.2 V, depending on the layer, so only the mean of many is a prediction. A state's shares are as the DFT code divides it among the atoms, and another division would give other shares.", "zero_of_the_shifts": "The blank only adds HfO₂ to HfO₂, which should shift nothing, yet its vacuum step lies 0.26 ± 0.05 V from that of the stack with no layer, for an unknown cause. So the zero of these shifts is unsure by about that much, and those from the blank were mostly more negative than the measured ones.", "threshold_shift_of_all_cells_V": {"mean": -0.974, "standard_error": 0.083, "cells": 128, "mean_from_the_stack_with_no_layer": -0.709}, "r2SCAN": {"vacuum_step_hafnia_less_silica_eV": -0.692, "slab_gap_eV": 2.662, "highest_filled_state_shares": {"O": 0.94, "Si": 0.04, "Hf": 0.0, "Sr": 0.02, "Nb": 0.0}, "lowest_empty_state_shares": {"O": 0.32, "Si": 0.03, "Hf": 0.0, "Sr": 0.0, "Nb": 0.65}, "threshold_shift_V": -0.315, "largest_force_left_eV_per_angstrom": 0.11, "dopants": {"Nb": {"effective_coordination_number": 4.29, "oxygen_bond_angstrom": 1.901, "share_of_its_oxygens_on_Si": 0.7, "share_of_its_oxygens_on_Hf": 0.2}, "Sr": {"effective_coordination_number": 5.04, "oxygen_bond_angstrom": 2.519, "share_of_its_oxygens_on_Si": 0.67, "share_of_its_oxygens_on_Hf": 0.41}}, "Si_O_Si_bridges": 41, "oxygens_on_one_Si": 16, "O_O_bonds": 0}, "structure_from_the_learned_potentials": {"cell_angstrom": [10.5, 10.5, 29.0], "elements": "O Si O Si O O O O O O Si O Si O O O O Si O Si O O O Si O O Si O O O O Si Si Si O O Si O Si O O O O O O O Si Si Si O Si O Si Si O Si O O O O Si O Si Si O O O O O O Si O O Hf O O Hf Hf Hf Hf O Hf O O Hf O Hf Hf Hf Hf O Hf O O O Hf O O Hf Hf O O O O O O O O O O O Hf Hf O O O O O Hf O Hf Hf O Hf Hf O O O Hf O O O O O O O Hf O O O O O O O Sr O Sr O Nb O Sr O Sr Sr O Nb O O O O O Sr O", "tags": "0111001110100100101001000110011000001110001100011101000001111011111110112112122221121222211112211221122221221212112122212112111222211211111212111111111111111111111", "positions_angstrom": [[3.092, 1.121, 7.53], [8.018, 7.838, 12.588], [2.936, 6.178, 10.083], [6.015, 7.396, 10.285], [2.183, 6.984, 5.738], [3.866, 6.94, 7.779], [2.06, 0.94, 11.738], [9.642, 8.532, 9.365], [4.068, 10.16, 17.762], [9.058, 6.115, 8.448], [3.217, 7.053, 11.482], [5.565, 9.463, 7.371], [1.804, 0.98, 8.495], [1.791, 6.699, 12.536], [3.583, 2.873, 5.715], [0.832, 9.074, 6.377], [9.691, 2.935, 10.45], [8.568, 6.41, 6.937], [1.984, 10.148, 9.4], [7.041, 9.083, 7.933], [3.903, 4.361, 8.012], [2.171, 0.918, 16.601], [1.005, 6.893, 8.05], [4.42, 4.039, 6.498], [9.868, 6.897, 6.048], [7.243, 7.001, 11.298], [5.744, 1.976, 11.366], [9.535, 0.22, 5.369], [8.294, 2.97, 7.998], [0.152, 9.985, 11.259], [4.73, 7.88, 11.154], [8.001, 0.454, 5.901], [0.483, 0.132, 6.103], [3.167, 1.306, 5.924], [6.786, 10.088, 5.164], [8.024, 4.979, 6.314], [3.121, 10.08, 16.381], [9.687, 7.556, 12.649], [0.242, 6.455, 12.13], [7.524, 7.674, 7.179], [7.779, 2.079, 5.723], [0.487, 0.898, 7.55], [6.692, 8.627, 9.444], [10.24, 4.024, 15.274], [7.997, 10.326, 7.431], [5.934, 3.531, 6.705], [3.774, 6.914, 6.134], [8.475, 2.256, 9.553], [1.761, 9.99, 10.991], [3.546, 4.014, 14.143], [7.532, 3.424, 6.647], [5.504, 6.019, 9.523], [3.947, 5.738, 8.886], [5.308, 9.598, 5.774], [4.627, 8.132, 5.423], [0.841, 7.464, 6.526], [4.285, 0.281, 5.357], [8.773, 0.628, 9.747], [10.312, 4.985, 12.688], [8.239, 9.315, 11.63], [9.264, 9.725, 10.45], [4.343, 5.45, 5.67], [10.242, 7.011, 9.118], [3.787, 4.249, 12.577], [7.04, 2.551, 10.364], [4.036, 5.85, 12.362], [1.592, 2.252, 9.468], [0.131, 6.342, 10.519], [4.73, 0.942, 10.787], [1.712, 0.873, 5.292], [9.982, 3.752, 13.703], [5.076, 3.495, 11.848], [3.809, 3.058, 21.83], [6.928, 8.141, 18.449], [5.203, 1.316, 19.813], [9.01, 8.304, 23.784], [1.422, 8.128, 18.387], [10.307, 3.053, 23.412], [2.395, 8.306, 22.312], [5.059, 3.054, 23.414], [6.53, 10.054, 22.022], [8.275, 3.664, 15.893], [6.95, 5.197, 16.031], [9.059, 6.553, 21.827], [9.435, 10.046, 19.729], [9.009, 1.306, 23.784], [10.306, 6.553, 23.412], [10.308, 10.053, 23.413], [7.644, 1.304, 22.309], [1.406, 4.769, 18.646], [2.298, 8.654, 16.492], [4.174, 3.076, 19.643], [2.761, 3.169, 18.151], [9.059, 10.052, 21.827], [3.761, 8.307, 23.788], [6.625, 4.874, 18.469], [7.16, 8.692, 13.726], [3.76, 4.81, 23.788], [2.394, 4.807, 22.313], [4.118, 6.601, 19.627], [5.507, 6.559, 18.122], [0.951, 4.804, 23.835], [3.76, 1.307, 23.787], [9.01, 4.805, 23.785], [1.282, 6.556, 22.024], [7.535, 1.906, 15.735], [9.06, 3.054, 21.826], [6.203, 8.303, 23.832], [10.477, 8.222, 19.906], [6.532, 3.053, 22.024], [2.66, 1.238, 20.036], [5.058, 10.053, 23.414], [1.394, 1.461, 18.429], [8.055, 6.477, 18.265], [6.202, 1.303, 23.835], [0.24, 3.108, 18.138], [1.281, 3.054, 22.025], [1.281, 10.056, 22.024], [7.645, 4.804, 22.309], [4.011, 10.421, 15.09], [2.394, 1.305, 22.313], [9.373, 6.51, 19.763], [7.974, 8.189, 20.232], [7.644, 8.304, 22.309], [4.166, 10.151, 19.774], [5.308, 8.478, 19.718], [7.995, 1.386, 20.136], [3.809, 10.055, 21.829], [5.058, 6.553, 23.413], [6.53, 6.553, 22.022], [3.81, 6.557, 21.828], [7.873, 4.744, 20.172], [4.915, 7.151, 14.74], [0.952, 8.304, 23.836], [5.398, 3.302, 17.934], [0.625, 10.025, 18.324], [9.243, 3.023, 19.712], [5.196, 4.842, 19.971], [2.68, 4.821, 20.199], [0.952, 1.303, 23.836], [2.771, 6.369, 18.108], [6.202, 4.803, 23.834], [2.723, 8.342, 19.974], [10.461, 4.769, 20.06], [7.446, 4.618, 11.8], [8.117, 9.811, 18.267], [2.76, 6.456, 15.078], [0.284, 6.446, 18.1], [1.102, 2.526, 11.284], [8.152, 3.458, 17.943], [6.794, 1.25, 17.942], [0.176, 2.43, 13.036], [4.039, 2.463, 15.881], [4.855, 9.909, 12.808], [7.01, 8.255, 16.394], [6.657, 6.998, 15.104], [2.397, 3.766, 11.731], [6.382, 1.392, 12.727], [2.579, 8.729, 11.558], [7.713, 6.383, 13.59], [10.449, 1.345, 19.907], [8.264, 0.688, 13.744], [8.384, 3.463, 13.706]]}, "structure_after_r2SCAN": {"cell_angstrom": [10.5, 10.5, 29.0], "elements": "O Si O Si O O O O O O Si O Si O O O O Si O Si O O O Si O O Si O O O O Si Si Si O O Si O Si O O O O O O O Si Si Si O Si O Si Si O Si O O O O Si O Si Si O O O O O O Si O O Hf O O Hf Hf Hf Hf O Hf O O Hf O Hf Hf Hf Hf O Hf O O O Hf O O Hf Hf O O O O O O O O O O O Hf Hf O O O O O Hf O Hf Hf O Hf Hf O O O Hf O O O O O O O Hf O O O O O O O Sr O Sr O Nb O Sr O Sr Sr O Nb O O O O O Sr O", "tags": "0111001110100100101001000110011000001110001100011101000001111011111110112112122221121222211112211221122221221212112122212112111222211211111212111111111111111111111", "positions_angstrom": [[3.092, 1.121, 7.53], [8.081, 7.771, 12.504], [2.947, 6.178, 10.073], [6.056, 7.367, 10.244], [2.183, 6.984, 5.738], [3.866, 6.94, 7.779], [2.079, 0.935, 11.689], [9.66, 8.54, 9.289], [3.673, 10.197, 17.659], [9.058, 6.115, 8.448], [3.27, 7.04, 11.469], [5.565, 9.463, 7.371], [1.804, 0.98, 8.495], [1.861, 6.701, 12.503], [3.583, 2.873, 5.715], [0.832, 9.074, 6.377], [9.713, 2.957, 10.424], [8.568, 6.41, 6.937], [2.0, 10.138, 9.372], [7.041, 9.083, 7.933], [3.903, 4.361, 8.012], [2.106, 0.932, 16.154], [1.005, 6.893, 8.05], [4.42, 4.039, 6.498], [9.868, 6.897, 6.048], [7.331, 6.962, 11.181], [5.797, 1.943, 11.32], [9.535, 0.22, 5.369], [8.294, 2.97, 7.998], [0.221, 9.891, 11.24], [4.791, 7.843, 11.137], [8.001, 0.454, 5.901], [0.483, 0.132, 6.103], [3.167, 1.306, 5.924], [6.786, 10.088, 5.164], [8.024, 4.979, 6.314], [3.036, 10.078, 16.092], [9.75, 7.506, 12.635], [0.319, 6.44, 12.092], [7.524, 7.674, 7.179], [7.779, 2.079, 5.723], [0.487, 0.898, 7.55], [6.691, 8.639, 9.436], [10.307, 4.009, 15.144], [7.997, 10.326, 7.431], [5.934, 3.531, 6.705], [3.774, 6.914, 6.134], [8.527, 2.238, 9.534], [1.82, 9.972, 10.968], [3.709, 3.989, 14.099], [7.532, 3.424, 6.647], [5.523, 6.005, 9.477], [3.947, 5.738, 8.886], [5.308, 9.598, 5.774], [4.627, 8.132, 5.423], [0.841, 7.464, 6.526], [4.285, 0.281, 5.357], [8.87, 0.619, 9.732], [10.445, 4.924, 12.565], [8.307, 9.265, 11.57], [9.337, 9.705, 10.411], [4.343, 5.45, 5.67], [10.247, 7.014, 9.099], [3.903, 4.232, 12.534], [7.078, 2.493, 10.308], [4.105, 5.831, 12.316], [1.604, 2.262, 9.44], [0.173, 6.365, 10.487], [4.747, 0.943, 10.746], [1.712, 0.873, 5.292], [10.073, 3.712, 13.585], [5.18, 3.483, 11.796], [4.21, 2.992, 21.592], [7.306, 8.097, 18.222], [5.517, 1.198, 19.479], [9.411, 8.238, 23.546], [1.768, 8.081, 18.174], [10.708, 2.987, 23.174], [2.796, 8.24, 22.073], [5.46, 2.988, 23.176], [6.931, 9.988, 21.784], [8.326, 3.621, 15.682], [7.079, 5.168, 15.889], [9.46, 6.487, 21.588], [9.812, 9.984, 19.493], [9.41, 1.24, 23.546], [10.707, 6.487, 23.174], [10.709, 9.987, 23.175], [8.044, 1.238, 22.07], [1.765, 4.686, 18.402], [2.325, 8.592, 16.14], [4.531, 3.002, 19.408], [3.146, 3.053, 17.888], [9.46, 9.986, 21.589], [4.162, 8.24, 23.549], [6.973, 4.82, 18.288], [7.199, 8.628, 13.609], [4.161, 4.744, 23.55], [2.795, 4.741, 22.074], [4.459, 6.53, 19.389], [5.875, 6.502, 17.95], [1.352, 4.738, 23.596], [4.161, 1.241, 23.549], [9.411, 4.739, 23.547], [1.682, 6.49, 21.785], [7.494, 1.895, 15.523], [9.461, 2.988, 21.588], [6.604, 8.237, 23.594], [10.847, 8.136, 19.673], [6.933, 2.987, 21.785], [2.998, 1.245, 19.88], [5.459, 9.987, 23.175], [1.776, 1.358, 18.176], [8.422, 6.422, 18.0], [6.603, 1.237, 23.597], [0.629, 3.034, 17.92], [1.682, 2.988, 21.787], [1.682, 9.99, 21.786], [8.046, 4.738, 22.071], [4.156, 10.367, 14.98], [2.794, 1.239, 22.074], [9.739, 6.434, 19.511], [8.343, 8.125, 19.994], [8.044, 8.238, 22.071], [4.392, 10.102, 19.542], [5.632, 8.543, 19.325], [8.386, 1.321, 19.902], [4.21, 9.989, 21.59], [5.458, 6.487, 23.174], [6.931, 6.487, 21.784], [4.211, 6.491, 21.59], [8.273, 4.691, 19.933], [5.002, 7.131, 14.658], [1.353, 8.238, 23.598], [5.774, 3.24, 17.75], [0.936, 9.946, 18.118], [9.643, 2.957, 19.467], [5.561, 4.779, 19.773], [3.065, 4.762, 19.929], [1.353, 1.237, 23.598], [3.146, 6.327, 17.831], [6.603, 4.737, 23.596], [3.075, 8.228, 19.788], [10.85, 4.705, 19.821], [7.53, 4.582, 11.662], [8.526, 9.738, 18.005], [2.87, 6.36, 15.055], [0.66, 6.374, 17.858], [1.181, 2.553, 11.262], [8.508, 3.379, 17.704], [7.188, 1.183, 17.788], [0.257, 2.363, 12.978], [4.394, 2.346, 15.68], [4.959, 9.85, 12.726], [7.164, 8.303, 16.202], [6.741, 6.98, 14.995], [2.512, 3.753, 11.712], [6.453, 1.333, 12.659], [2.663, 8.727, 11.525], [7.757, 6.317, 13.467], [10.834, 1.282, 19.653], [8.356, 0.586, 13.662], [8.48, 3.426, 13.533]]}, "run_times": ["melt and quench of 2 cells with the learned potential PET-MAD, 64 runs (163 atoms): 3,030 to 8,620 s each on 4 vCPUs (AMD EPYC, Intel Xeon).", "r²SCAN relaxation, 128 runs (163 atoms): 146 to 1,236 s each on 16 vCPUs (AMD EPYC, Intel Xeon).", "HSE06 single point, 4 runs (163 atoms): 432 to 804 s each on 16 vCPUs (AMD EPYC)."]}